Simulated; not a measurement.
{"formula": "Ba2Pt4CuSb3", "space_group": "P-4m2", "property": "Mössbauer parameters", "of": {"nucleus": "121Sb"}, "method": {"name": "r²SCAN", "program": "dft", "known_error": "In our tests its isomer shifts missed 16 measured ones by 0.5 mm/s on average, and its quadrupole couplings missed 83 measured ones of various elements, three of them Sb's, by 10% in the median."}, "notes": ["The parameters are for atoms at rest. Velocities are for the γ ray of 37.13 keV. The coupling is eQVzz, for the ground level's tabulated quadrupole moment Q of −543 mb (Stone, IAEA, INDC(NDS)-0833, 2021). A site's number counts its element's sites in the structure's order.", "The isomer shift is against InSb, from the density at the nucleus by a straight line that is fitted to the measured shifts of 16 sites. In our tests that line put InSb itself at +0.47 mm/s, and not at zero. How well it ranks similar crystals hasn't been tested.", "Spin–orbit coupling is left out, which can move the gradients at and beside Pt and Sb. In our tests it moved some heavy elements' by next to nothing, and Bi's in Bi₂Se₃ by over half.", "Where the asymmetry is near 1, the signs and Vzz's axis say little."], "values": {"sites": {"Sb1": {"isomer_shift_mm_per_s": 1.43, "quadrupole_coupling_mm_per_s": 2.52, "Vzz_1e21_V_per_m2": -5.76, "asymmetry": 0, "Vzz_axis": "along c"}, "Sb2": {"isomer_shift_mm_per_s": 1.16, "quadrupole_coupling_mm_per_s": 0.51, "Vzz_1e21_V_per_m2": -1.16, "asymmetry": 0.93, "Vzz_axis": "at right angles to c"}}, "mean_isomer_shift_mm_per_s": 1.25}, "structure": {"cell": {"a": 4.69, "c": 10.516}, "sites": [["Ba", "2g", 0, 0.5, 0.2563], ["Pt", "1a", 0, 0, 0], ["Pt", "1b", 0.5, 0.5, 0], ["Pt", "2g", 0, 0.5, 0.6163], ["Cu", "1c", 0.5, 0.5, 0.5], ["Sb", "1d", 0, 0, 0.5], ["Sb", "2g", 0, 0.5, 0.8721]], "relaxed_in": "r²SCAN", "starting_structure": "a calculated one from the Alexandria database"}, "ground_state": {"method": "r²SCAN", "program": "dft", "energy_above_hull_meV_per_atom": 26, "magnetic_order": "none"}, "notes_on_the_results": {"notes": ["By Löwdin's projections, Sb1's valence shell holds 1.53 s and 3.53 p electrons, of which the p orbital along the axis of Vzz holds 1.18 electrons, and the two across it 1.18 each on average; Sb2's valence shell holds 1.56 s and 3.39 p electrons, of which the p orbital along the axis of Vzz holds 1.14 electrons, and the two across it 1.12 each on average. These counts move charge from anions to cations, so they compare only between sites with like neighbours, and to about 0.03 electron. In our tests an imbalance of under 0.2 electron followed the gradient poorly. In a few test crystals an s electron was worth about −19 mm/s of shift, and a p electron +1."]}, "run_times": {"this_property": ["r²SCAN single point with electric field gradients (10 atoms, 1,690 k-points): 34 s on 16 vCPUs (AMD EPYC).", "r²SCAN single point with electric field gradients (10 atoms, 784 k-points): 50 s on 4 vCPUs (AMD EPYC).", "r²SCAN single point (10 atoms, 384 k-points): 42 s on 4 vCPUs (AMD EPYC).", "Together these used 15 vCPU-minutes."]}}